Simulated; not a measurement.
{"formula": "Sc4Bi3Se", "space_group": "Cmmm", "property": "phonon-limited electrical resistivity", "method": {"name": "Harmonic phonons and their coupling to the electrons by linear response in r²SCAN, without spin–orbit coupling, and then the Boltzmann equation, whose result our own script scales to the converged plasma energy", "program": "dft", "known_error": "In our tests it gave 0.35 to 1.6 times the measured resistivities of 37 compounds, and typically 0.85 times."}, "notes": ["The mesh of phonons stands for a supercell 12 Å wide. The electrons' smearing of 0.4 eV, with which the phonons were calculated, can hide a weak charge-density wave. For the sums over the Fermi surface, the phonons and their coupling were interpolated onto a much denser mesh.", "The resistivity that is given without an axis is the inverse of the conductivity's mean over directions, the mean free path is a mean too, and the plasma energy a root mean square.", "Spin–orbit coupling is left out, which may matter with Bi.", "In our tests on 20 superconductors, λ in r²SCAN was typically 1.5 times the value inferred from experiment."], "caution": "Some of these results are doubtful; see the notes after them.", "values": {"resistivity_300K_microohm_cm": 33, "resistivity_by_axis_300K_microohm_cm": {"a": 35, "b": 31, "c": 32}, "resistivity_rise_300K_percent_per_K": 0.36, "resistivity_77K_microohm_cm": 5.1, "resistivity_of_8nm_wire_along_best_of_three_axes_300K_microohm_cm": 49, "current_weighted_mean_free_path_300K_nm": 8.4, "drude_lifetime_300K_fs": 15, "electronic_thermal_conductivity_by_wiedemann_franz_300K_W_per_m_K": 23, "plasma_energy_eV": 3.2, "plasma_energy_by_axis_eV": {"a": 3.1, "b": 3.2, "c": 3.3}, "root_mean_square_fermi_speed_1e6_m_per_s": 0.54, "states_of_both_spins_at_fermi_level_per_eV_per_atom": 0.34, "electron_phonon_coupling_lambda": 0.24, "transport_electron_phonon_coupling": 0.3, "phonon_energy_below_which_half_of_the_transport_coupling_lies_meV": 18, "phonon_energy_below_which_half_of_the_resistivity_at_77K_lies_meV": 16}, "structure": {"cell": {"a": 8.296, "b": 11.714, "c": 4.135}, "sites": [["Sc", "4g", 0.2391, 0, 0], ["Sc", "4j", 0, 0.2432, 0.5], ["Bi", "2c", 0.5, 0, 0.5], ["Bi", "4e", 0.25, 0.25, 0], ["Se", "2d", 0, 0, 0.5]], "relaxed_in": "r²SCAN+rVV10", "starting_structure": "a calculated one from the Alexandria database"}, "ground_state": {"method": "r²SCAN+rVV10", "program": "dft", "energy_above_hull_meV_per_atom": 43, "magnetic_order": "none"}, "notes_on_the_results": {"notes": ["The values aren't for the structure given, but for the one to which it relaxes again in r²SCAN without dispersion forces, where its volume is 1.3% larger.", "In μΩ cm, the resistivity is 1207 times the transport coupling, λ_tr, over the square of the plasma energy in eV, times 0.96 for how fully 300 K excites the phonons, and times 0.97 for the rest: the current favours the states that scatter least, and the bands change within kT of the Fermi level. The rise with temperature and the value at 77 K are by Ziman's formula, which at 77 K lay 10 to 80% above the full Boltzmann equation in our tests.", "The wire is a square one along b, the best of three directions at right angles, whose walls scatter every electron diffusely. Wires in other directions may differ: in our two tests on cubic metals, they gave up to 7% more in NiAl, and about twice as much in ReO₃.", "The mean free path isn't scaled to the converged plasma energy, and its convergence with the mesh for the Fermi surface wasn't checked. With an eighth of the points on the mesh for the Fermi surface, the resistivity comes out 2% lower, and changes by up to 3% along single directions, and the wire's differs by 1%. The full mesh's density of states is within 3% of the converged one. The phonons' own mesh wasn't refined. The phonons were calculated directly at none of the wavevectors that would double the primitive cell, so an instability there could be missed."]}, "run_times": {"this_property": ["r²SCAN single point, 2 runs (8 atoms): 8 s (54 k-points) and 13 s (432 k-points) on 4 vCPUs.", "r²SCAN relaxation (8 atoms, 224 k-points, 5 steps): 6 s on 16 vCPUs (AMD EPYC).", "r²SCAN DFPT electron–phonon coupling with its ground state, Boltzmann resistivity and Eliashberg equations (8 atoms, 243 k-points, 9-point q-mesh, 4,608-point fine k- and q-mesh): 20 min on 60 vCPUs (Intel Xeon).", "Together these used 20 vCPU-hours."]}}